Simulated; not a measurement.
{"formula": "Zr3VSe8", "space_group": "C2/m", "property": "magnetic moments under pressure", "method": {"name": "r²SCAN+rVV10, from cells of slightly less and more volume with the shape and atoms relaxed, at 0 K", "program": "dft", "known_error": "In our tests of r²SCAN on three strongly magnetic metals, the net moment's fall with pressure was within 12% of the measured one in two of them, but three times too small in YFe₂, and in 29 crystals whose d ln m/d ln V was 1 or more, another meta-GGA found no magnetic order in half, and typically differed by a factor of two in the rest."}, "notes": ["The remaining notes are on the crystal's structure and ground state.", "Without a U, r²SCAN+rVV10 can turn an insulating sulfide or selenide with moments into a metal, as r²SCAN did GaV₄S₈ in our tests, though most such metals had no gap in HSE06 either.", "r²SCAN+rVV10 can give a metal moments that are too large, or that the real one lacks, and can choose the wrong order."], "caution": "Some of these results are doubtful; see the notes after them.", "structure": {"cell": {"a": 12.817, "b": 7.42, "c": 7.647, "beta": 124.1}, "sites": [["Zr", "2a", 0, 0, 0], ["Zr", "4e", 0.25, 0.25, 0], ["V", "2b", 0, 0.5, 0], ["Se", "4i", 0.2517, 0, 0.2539], ["Se", "4i", 0.2587, 0, 0.7551], ["Se", "8j", -0.002, 0.2606, 0.7558]], "relaxed_in": "r²SCAN+rVV10", "starting_structure": "a calculated one from the Alexandria database"}, "values": {"log_moment_slope_with_log_volume": null, "hydrostatic_bulk_modulus_GPa": null}, "ground_state": {"method": "r²SCAN+rVV10", "program": "dft", "energy_above_hull_meV_per_atom": 67, "magnetic_order": "antiferromagnetic", "kind_of_order_is_decided_in_this_method": false}, "notes_on_the_results": {"notes": ["Under pressure the cell's shape doesn't follow smoothly, so the numbers that follow may be far off, and don't count as results. With 2% less and more volume (steps of 0.02 in ln V), and the shape and atoms relaxed, in the same magnetic order, the pressure changes by +0.62 and −0.50 GPa, which is a bulk modulus of 28.0 GPa. Each 1% of volume changes a by 0.22%, b by 0.07% and c by 0.54%, and the angles too. The integral of the spin density's size, which is 0.18 μB per atom, changes by −0.10% when squeezed and by +0.29% when stretched, so d ln m/d ln V is 0.10.", "The remaining notes are on the crystal's structure and ground state.", "The crystal's structure is within 0.1 Å of space group R-3m.", "The magnetic order is undecided, since the lowest states are too close to rank with confidence."]}, "run_times": {"this_property": ["r²SCAN+rVV10 relaxation in a fixed cell, 9 runs (24 atoms, 192 k-points, spin-polarised): from 74 s to 4.9 min (both of those: 3 steps) on 16 vCPUs, summing to 22 min."]}}